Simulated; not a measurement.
{"formula": "C14H17N3O2", "space_group": "C2", "property": "electric field gradients and quadrupole couplings", "method": {"name": "r²SCAN+rVV10", "program": "dft", "known_error": "In our tests on 74 crystals, 83 quadrupole couplings of various elements lay typically 10% from the measured ones, and within 25% four times in five, though small ones can be far off."}, "notes": ["The gradients are for atoms at rest. Vzz is the tensor's principal value of largest size. A coupling is the size of eQVzz/h, for the isotope's tabulated quadrupole moment Q (Stone, IAEA, INDC(NDS)-0833, 2021). A site's number counts its element's sites in the structure's order.", "Our tests had no ²H, and no ¹⁴N in a molecule. Where water or a CH₃, NH₃ or NH₄ group turns, a measured coupling is an average, and can be far smaller.", "The remaining notes are on the crystal's structure and ground state.", "In a crystal of molecules, the gap in r²SCAN+rVV10 was typically 35 to 45% narrower than by G₀W₀ in our tests."], "caution": "Some of these results are doubtful; see the notes after them.", "structure": {"cell": {"a": 20.209, "b": 5.174, "c": 14.283, "beta": 119.57}, "sites": [["C", "4c", 0.0218, 0, 0.235], ["C", "4c", 0.0205, 0.365, 0.8845], ["C", "4c", 0.0358, 0.1858, 0.177], ["C", "4c", 0.0487, 0.9918, 0.7692], ["C", "4c", 0.091, 0.351, 0.8906], ["C", "4c", 0.107, 0.1632, 0.8346], ["C", "4c", 0.1626, 0.9904, 0.52], ["C", "4c", 0.1607, 0.2757, 0.6604], ["C", "4c", 0.175, 0.6816, 0.1949], ["C", "4c", 0.1862, 0.1486, 0.8484], ["C", "4c", 0.1984, 0.3517, 0.7797], ["C", "4c", 0.2015, 0.0528, 0.6396], ["C", "4c", 0.2145, 0.6179, 0.3157], ["C", "4c", 0.2171, 0.8948, 0.1759], ["H", "4c", 0.01, 0.5131, 0.9291], ["H", "4c", 0.0654, 0.8607, 0.284], ["H", "4c", 0.0898, 0.1886, 0.1779], ["H", "4c", 0.1019, 0.9554, 0.4884], ["H", "4c", 0.1011, 0.2251, 0.6308], ["H", "4c", 0.1355, 0.4846, 0.9421], ["H", "4c", 0.1158, 0.7388, 0.1631], ["H", "4c", 0.1604, 0.4441, 0.6135], ["H", "4c", 0.1676, 0.1519, 0.4744], ["H", "4c", 0.175, 0.5345, 0.7887], ["H", "4c", 0.1766, 0.5098, 0.1512], ["H", "4c", 0.1873, 0.8187, 0.5046], ["H", "4c", 0.1848, 0.4574, 0.3293], ["H", "4c", 0.1982, 0.8814, 0.6823], ["H", "4c", 0.1965, 0.9549, 0.8275], ["H", "4c", 0.2101, 0.7849, 0.3598], ["H", "4c", 0.2439, 0.0499, 0.9992], ["O", "4c", 0.1871, 0.097, 0.1316], ["O", "4c", 0.2422, 0.2017, 0.9574], ["N", "4c", 0.0227, 0.4914, 0.3992], ["N", "4c", 0.0163, 0.6504, 0.6542], ["N", "4c", 0.0645, 0.8131, 0.7076]], "relaxed_in": "r²SCAN+rVV10", "starting_structure": "a measured one from the Crystallography Open Database"}, "values": {"sites": {"C1": {"Vzz_1e21_V_per_m2": 2.03, "asymmetry": 0.43}, "C2": {"Vzz_1e21_V_per_m2": 2.73, "asymmetry": 0.16}, "C3": {"Vzz_1e21_V_per_m2": 3.17, "asymmetry": 0.08}, "C4": {"Vzz_1e21_V_per_m2": -3.11, "asymmetry": 0.39}, "C5": {"Vzz_1e21_V_per_m2": 3.11, "asymmetry": 0.13}, "C6": {"Vzz_1e21_V_per_m2": 2.09, "asymmetry": 0.43}, "C7": {"Vzz_1e21_V_per_m2": 0.36, "asymmetry": 0.24}, "C8": {"Vzz_1e21_V_per_m2": 0.75, "asymmetry": 0.73}, "C9": {"Vzz_1e21_V_per_m2": -0.92, "asymmetry": 0.36}, "C10": {"Vzz_1e21_V_per_m2": 3.4, "asymmetry": 0.39}, "C11": {"Vzz_1e21_V_per_m2": -0.62, "asymmetry": 0.97}, "C12": {"Vzz_1e21_V_per_m2": -0.43, "asymmetry": 0.07}, "C13": {"Vzz_1e21_V_per_m2": 0.64, "asymmetry": 0.64}, "C14": {"Vzz_1e21_V_per_m2": 5.57, "asymmetry": 0.17}, "H1": {"Vzz_1e21_V_per_m2": 2.94, "asymmetry": 0.06, "isotope": "2H", "quadrupole_coupling_size_MHz": 0.203, "highest_NQR_line_MHz": 0.156}, "H2": {"Vzz_1e21_V_per_m2": 2.87, "asymmetry": 0.1, "isotope": "2H", "quadrupole_coupling_size_MHz": 0.198, "highest_NQR_line_MHz": 0.154}, "H3": {"Vzz_1e21_V_per_m2": 2.78, "asymmetry": 0.07, "isotope": "2H", "quadrupole_coupling_size_MHz": 0.192, "highest_NQR_line_MHz": 0.148}, "H4": {"Vzz_1e21_V_per_m2": 2.84, "asymmetry": 0.03, "isotope": "2H", "quadrupole_coupling_size_MHz": 0.196, "highest_NQR_line_MHz": 0.149}, "H5": {"Vzz_1e21_V_per_m2": 2.72, "asymmetry": 0.03, "isotope": "2H", "quadrupole_coupling_size_MHz": 0.188, "highest_NQR_line_MHz": 0.143}, "H6": {"Vzz_1e21_V_per_m2": 2.83, "asymmetry": 0.07, "isotope": "2H", "quadrupole_coupling_size_MHz": 0.195, "highest_NQR_line_MHz": 0.15}, "H7": {"Vzz_1e21_V_per_m2": 2.77, "asymmetry": 0.01, "isotope": "2H", "quadrupole_coupling_size_MHz": 0.192, "highest_NQR_line_MHz": 0.144}, "H8": {"Vzz_1e21_V_per_m2": 2.7, "asymmetry": 0.03, "isotope": "2H", "quadrupole_coupling_size_MHz": 0.186, "highest_NQR_line_MHz": 0.141}, "H9": {"Vzz_1e21_V_per_m2": 2.78, "asymmetry": 0.03, "isotope": "2H", "quadrupole_coupling_size_MHz": 0.192, "highest_NQR_line_MHz": 0.145}, "H10": {"Vzz_1e21_V_per_m2": 2.65, "asymmetry": 0.02, "isotope": "2H", "quadrupole_coupling_size_MHz": 0.183, "highest_NQR_line_MHz": 0.138}, "H11": {"Vzz_1e21_V_per_m2": 2.59, "asymmetry": 0.01, "isotope": "2H", "quadrupole_coupling_size_MHz": 0.179, "highest_NQR_line_MHz": 0.135}, "H12": {"Vzz_1e21_V_per_m2": 2.8, "asymmetry": 0.03, "isotope": "2H", "quadrupole_coupling_size_MHz": 0.194, "highest_NQR_line_MHz": 0.146}, "H13": {"Vzz_1e21_V_per_m2": 2.73, "asymmetry": 0.02, "isotope": "2H", "quadrupole_coupling_size_MHz": 0.189, "highest_NQR_line_MHz": 0.142}, "H14": {"Vzz_1e21_V_per_m2": 2.68, "asymmetry": 0.02, "isotope": "2H", "quadrupole_coupling_size_MHz": 0.185, "highest_NQR_line_MHz": 0.14}, "H15": {"Vzz_1e21_V_per_m2": 2.6, "asymmetry": 0.03, "isotope": "2H", "quadrupole_coupling_size_MHz": 0.18, "highest_NQR_line_MHz": 0.136}, "H16": {"Vzz_1e21_V_per_m2": 2.68, "asymmetry": 0.02, "isotope": "2H", "quadrupole_coupling_size_MHz": 0.185, "highest_NQR_line_MHz": 0.14}, "H17": {"Vzz_1e21_V_per_m2": 3.59, "asymmetry": 0.18, "isotope": "2H", "quadrupole_coupling_size_MHz": 0.248, "highest_NQR_line_MHz": 0.197}, "O1": {"Vzz_1e21_V_per_m2": -18.3, "asymmetry": 0.34, "isotope": "17O", "quadrupole_coupling_size_MHz": 11.3, "highest_NQR_line_MHz": 3.33}, "O2": {"Vzz_1e21_V_per_m2": -17.0, "asymmetry": 0.84, "isotope": "17O", "quadrupole_coupling_size_MHz": 10.5, "highest_NQR_line_MHz": 2.86}, "N1": {"Vzz_1e21_V_per_m2": 4.62, "asymmetry": 0.27, "Vzz_axis": "at 88° to its shortest bond (to N)", "isotope": "14N", "quadrupole_coupling_size_MHz": 2.28, "highest_NQR_line_MHz": 1.86}, "N2": {"Vzz_1e21_V_per_m2": 1.73, "asymmetry": 0.36, "Vzz_axis": "at 57° to its shortest bond (to N)", "isotope": "14N", "quadrupole_coupling_size_MHz": 0.855, "highest_NQR_line_MHz": 0.718}, "N3": {"Vzz_1e21_V_per_m2": 10.1, "asymmetry": 0.19, "Vzz_axis": "at 15° to its shortest bond (to N)", "isotope": "14N", "quadrupole_coupling_size_MHz": 4.99, "highest_NQR_line_MHz": 3.98}}}, "ground_state": {"method": "r²SCAN+rVV10", "program": "dft", "energy_above_hull_meV_per_atom": 228, "magnetic_order": "none"}, "notes_on_the_results": {"notes": ["By Löwdin's projections, N1's p orbital along the axis of Vzz holds 1.03 electrons, and the two across it 1.24 each on average; N2's p orbital along the axis of Vzz holds 1.15 electrons, and the two across it 1.18 each on average; N3's p orbital along the axis of Vzz holds 1.00 electrons, and the two across it 1.43 each on average. These counts move charge from anions to cations, so they compare only between sites with like neighbours, and to about 0.03 electron. In our tests such counts followed large changes of a gradient, but not always those of about 10%.", "Where the asymmetry is near 1, Vzz's sign and axis say little.", "The remaining notes are on the crystal's structure and ground state.", "Its volume ends 8% smaller than in the measured structure from which it began. The calculation leaves out thermal and zero-point expansion."]}, "run_times": {"this_property": ["r²SCAN+rVV10 single point with electric field gradients (72 atoms, 81 k-points): 19 s on 16 vCPUs (AMD EPYC).", "r²SCAN+rVV10 single point (72 atoms, 81 k-points): 69 s on 16 vCPUs (Intel Xeon).", "Together these used 23 vCPU-minutes."]}}